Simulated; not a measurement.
{"material": "amorphous Si₃₁Ge₁₂Te₅₇", "family": "selector and phase-change alloys", "design": {"base": "Te", "second": "Ge", "second_percent": 12, "third": "Si", "third_percent": 31, "fourth": null, "fourth_percent": 0}, "nominal_atomic_percent": {"Ge": 12.0, "Si": 31.0, "Te": 57.0}, "method": "One cell of this glass, which learned potentials quenched from the melt and DFT then relaxed. One cell's values scatter about the glass's. The melts were cooled under a load, which was chosen to bring six trial glasses near their measured densities. So fast a quench leaves more disorder than a real glass has, and the composition may really crystallise or unmix. VASP then calculated the cells in r²SCAN+rVV10 at one k-point, without spin. A cell counts as relaxed if no force is over 0.15 eV/Å. A learned potential proposes how the ions follow a strain or a field, and directions in which it slides are pinned. That can leave one cell's modulus a fifth too high. The moduli are Voigt's averages, an upper bound. Neighbours are counted within 0.4 Å of the sum of their covalent radii but not across four-membered rings, and their means are over the atoms. The mean bond length averages each kind of bond's median. The formation energy is from the elements' crystals and molecules, whose runs had their own cutoff and k-meshes, with no correction. The electrons' responses are plain r²SCAN's. The spectrum is of independent electrons on a finer mesh, with the empty bands raised by HSE06's shift. Tauc's line is fitted where α is 100,000 to 400,000 per cm. The index is at 1550 nm, from that spectrum alone. The index leaves out the defects' absorption, below the Tauc gap or under 0.25 eV in r²SCAN. A nearly gapless cell's index can be a fifth from the others'.", "check_against_measurements": {"summary": "Against measurements on chalcogenide films and glasses, this method's mean error, and its root-mean-square error in a change, were: density 3% low and 4% (32 cases, and 1 with no value); Young's modulus 14% low and 20% (32 cases); index 7% high and 11% (18 cases); dielectric constant κ 4% high and 24% (8 cases, and 2 with no value); Tauc gap 22% low and 29% (27 cases). Over amorphous materials of all sorts, they were 1% high and 2% for 50 bond lengths, and 1% high and 13% for 53 coordination numbers. Between like materials the Tauc gap did no better than predicting no change. There were too few cases to judge dielectric constant κ. No formation energy or thermal conductivity was compared.", "properties": {"density": {"bar": "met", "least_change_taken_as_resolved": "10%"}, "Young's modulus": {"bar": "missed, with an error in a change of 20%, against a bar of 13% and 44% for predicting no change", "least_change_taken_as_resolved": "22%"}, "refractive index": {"bar": "missed, with an error in a change of 11%, against a bar of 3.5% and 22% for predicting no change", "least_change_taken_as_resolved": "13%"}, "mean bond length": {"bar": "missed, with an error in a change of 2.7% among films, against a bar of 2% and 22% for predicting no change", "least_change_taken_as_resolved": "4%"}, "mean coordination number": {"bar": "missed, with an error in a change of 13% (15% among films), against a bar of 10% and 69% for predicting no change", "least_change_taken_as_resolved": "17%"}}, "failed": {"Tauc gap, between like materials": "an error in a change of 29%, against a bar of 9% and 24% for predicting no change"}}, "atoms_in_the_cell": {"Ge": 12, "Si": 31, "Te": 57}, "density_g_per_cm3": 4.501, "youngs_modulus_gpa": 21.662, "mean_coordination": 2.84, "mean_bond_length_angstrom": 2.559, "formation_energy_ev_per_atom": 0.036, "static_dielectric_constant": 12.582, "refractive_index": 3.215, "tauc_gap_ev": 1.063, "bulk_modulus_gpa": 17.506, "shear_modulus_gpa": 8.371, "electronic_dielectric_constant": 9.425, "hse06_gap_between_levels_at_gamma_ev": 0.905, "failures": [], "structure_from_the_learned_potential": {"cubic_cell_side_angstrom": 14.865, "positions_angstrom": {"Ge": [[2.617, 12.751, 0.376], [4.621, 12.224, 8.969], [4.487, 1.481, 0.942], [9.806, 5.166, 5.048], [6.609, 12.727, 5.505], [9.836, 0.68, 13.734], [10.811, 14.036, 11.972], [14.026, 1.207, 13.241], [12.933, 6.061, 8.65], [2.593, 1.552, 2.555], [13.789, 8.401, 5.769], [6.943, 1.195, 1.402]], "Si": [[10.624, 1.173, 8.711], [7.176, 0.016, 9.646], [3.483, 0.642, 8.177], [14.853, 9.146, 9.439], [11.489, 2.871, 7.326], [9.91, 14.163, 7.485], [8.494, 13.056, 8.973], [1.36, 10.743, 3.117], [0.839, 7.446, 14.095], [10.321, 6.981, 1.924], [9.528, 10.924, 3.607], [5.359, 8.245, 8.539], [10.461, 7.022, 11.467], [2.605, 13.618, 9.383], [8.662, 7.494, 0.292], [0.136, 3.348, 5.93], [14.356, 8.172, 12.291], [7.163, 6.296, 3.487], [1.765, 9.43, 8.021], [1.954, 4.073, 13.443], [6.974, 8.187, 10.288], [1.029, 3.979, 0.711], [3.957, 0.975, 11.644], [1.715, 9.23, 0.507], [10.544, 10.426, 1.513], [2.839, 1.562, 6.072], [10.621, 12.885, 4.442], [9.259, 7.213, 3.995], [11.28, 12.571, 0.808], [1.417, 11.473, 6.985], [11.707, 4.227, 3.984]], "Te": [[11.839, 12.789, 6.66], [10.06, 4.96, 7.599], [11.66, 2.443, 13.751], [10.992, 4.539, 1.581], [5.949, 0.432, 7.496], [4.24, 2.798, 13.433], [8.716, 1.979, 10.138], [7.582, 11.19, 7.589], [5.319, 8.852, 6.081], [8.783, 9.951, 14.6], [9.656, 11.965, 10.918], [12.271, 8.6, 1.832], [9.057, 13.687, 0.55], [2.471, 4.047, 6.496], [5.925, 14.226, 11.714], [3.648, 12.452, 6.418], [6.356, 6.846, 1.168], [4.661, 1.239, 4.389], [12.412, 13.651, 2.814], [3.037, 12.548, 3.05], [11.913, 8.693, 12.683], [5.205, 13.94, 0.25], [8.847, 5.947, 13.125], [3.62, 10.394, 14.308], [12.707, 9.251, 8.19], [2.736, 4.259, 2.494], [9.379, 8.231, 9.494], [3.675, 9.745, 9.755], [14.06, 5.108, 4.36], [8.738, 14.524, 5.184], [0.527, 0.977, 5.164], [1.986, 14.314, 11.798], [5.532, 6.18, 5.361], [3.657, 2.595, 9.772], [13.854, 3.269, 8.217], [2.134, 8.372, 2.868], [9.991, 9.159, 5.383], [0.26, 13.081, 8.521], [12.459, 0.331, 10.256], [6.346, 5.811, 11.029], [0.221, 3.369, 11.86], [7.127, 11.327, 3.195], [11.667, 4.952, 10.793], [7.746, 2.197, 13.917], [14.774, 1.77, 0.994], [1.399, 7.524, 6.47], [7.79, 3.847, 3.986], [0.285, 6.755, 10.292], [0.248, 10.48, 11.536], [6.398, 9.98, 11.803], [4.418, 5.961, 8.936], [14.209, 5.867, 0.486], [14.611, 11.069, 5.085], [11.697, 1.904, 4.971], [2.946, 6.398, 13.18], [14.8, 11.022, 1.025], [12.621, 12.844, 13.553]]}}, "structure_relaxed_by_dft": {"cubic_cell_side_angstrom": 14.927, "positions_angstrom": {"Ge": [[2.481, 13.016, 0.245], [4.639, 12.173, 8.999], [5.058, 1.508, 0.835], [9.785, 5.115, 4.896], [6.642, 12.728, 5.55], [10.16, 0.675, 13.937], [10.862, 14.181, 11.989], [14.691, 0.926, 13.89], [12.887, 6.096, 8.725], [3.229, 2.13, 2.378], [13.757, 8.434, 5.78], [7.531, 1.585, 1.558]], "Si": [[10.631, 1.16, 8.718], [7.106, 0.03, 9.603], [3.418, 0.609, 8.262], [14.881, 9.15, 9.445], [11.433, 2.871, 7.306], [9.918, 14.217, 7.508], [8.443, 13.139, 8.96], [1.226, 10.889, 3.067], [0.901, 7.516, 14.137], [10.289, 7.032, 1.849], [9.531, 10.93, 3.568], [5.352, 8.209, 8.563], [10.464, 6.998, 11.48], [2.661, 13.589, 9.454], [8.627, 7.555, 0.229], [14.906, 3.362, 6.004], [14.409, 8.131, 12.345], [7.092, 6.321, 3.4], [1.753, 9.381, 8.04], [2.132, 4.126, 13.614], [6.964, 8.133, 10.319], [1.389, 4.279, 0.884], [3.879, 0.985, 11.716], [1.735, 9.363, 0.439], [10.521, 10.449, 1.458], [2.584, 1.471, 6.216], [10.654, 12.861, 4.443], [9.202, 7.195, 3.895], [11.252, 12.597, 0.779], [1.433, 11.429, 7.016], [11.733, 4.215, 3.861]], "Te": [[11.885, 12.904, 6.666], [9.906, 4.89, 7.457], [12.295, 2.097, 14.32], [11.04, 4.616, 1.436], [5.868, 0.635, 7.494], [4.391, 2.843, 13.465], [8.714, 1.935, 10.155], [7.69, 11.19, 7.591], [5.273, 8.827, 6.105], [8.769, 9.997, 14.57], [9.536, 12.161, 11.021], [12.251, 8.629, 1.741], [9.031, 13.761, 0.495], [2.349, 3.977, 6.526], [5.937, 14.418, 11.778], [3.694, 12.327, 6.42], [6.314, 6.853, 1.058], [4.313, 0.978, 4.447], [12.41, 13.664, 2.785], [2.689, 12.864, 3.003], [11.968, 8.754, 12.513], [5.098, 13.94, 0.276], [8.792, 6.013, 13.129], [3.573, 10.659, 14.311], [12.737, 9.342, 8.203], [3.177, 4.76, 2.578], [9.377, 8.252, 9.556], [3.643, 9.706, 9.803], [14.068, 5.081, 4.325], [8.763, 14.508, 5.194], [0.222, 0.906, 5.464], [1.956, 14.28, 11.84], [5.635, 6.138, 5.408], [3.375, 2.581, 9.854], [13.763, 3.386, 8.295], [2.26, 8.591, 2.82], [9.862, 9.12, 5.339], [0.309, 13.009, 8.643], [12.509, 0.417, 10.266], [6.344, 5.721, 10.995], [0.254, 3.18, 12.33], [7.136, 11.441, 3.184], [11.608, 4.877, 10.828], [8.183, 2.359, 14.055], [0.593, 1.966, 1.619], [1.308, 7.494, 6.48], [7.702, 3.812, 3.756], [0.22, 6.715, 10.305], [0.316, 10.409, 11.597], [6.354, 9.876, 11.891], [4.44, 5.899, 8.881], [14.457, 5.957, 0.649], [14.623, 11.076, 5.135], [11.681, 1.91, 4.932], [2.986, 6.465, 13.131], [14.735, 10.978, 0.967], [12.597, 12.843, 13.553]]}}, "run_times": ["melt and quench on a learned NEP in LAMMPS, and an anneal on PET-MAD-S 1.6, 6 runs (100 atoms): 828 to 1,246 s each on 4 vCPUs (AMD EPYC).", "r²SCAN+rVV10 relaxation in VASP, 6 runs (100 atoms): 403 to 1,587 s each on 16 vCPUs (AMD EPYC, Intel Xeon).", "r²SCAN response to a field in VASP, with no result: 119 s on 16 vCPUs (AMD EPYC).", "r²SCAN+rVV10 elastic constants in VASP, 6 runs (100 atoms): 1,113 to 1,846 s each on 16 vCPUs (AMD EPYC).", "HSE06 levels in VASP, 4 runs (100 atoms): 196 to 239 s each on 16 vCPUs (AMD EPYC).", "r²SCAN optical spectrum in VASP, 4 runs (100 atoms): 483 to 744 s each on 16 vCPUs (AMD EPYC, Intel Xeon).", "r²SCAN response to a field in VASP, 3 runs (100 atoms): 2,399 to 2,707 s each on 16 vCPUs (AMD EPYC, Intel Xeon).", "r²SCAN+rVV10 force constants in VASP, 3 runs (100 atoms): 497 to 1,032 s each on 16 vCPUs (AMD EPYC)."]}